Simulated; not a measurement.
{"formula": "Ti2FeIr", "space_group": "Fm-3m", "property": "magnetic moments under pressure", "method": {"name": "r²SCAN, from cells of slightly less and more volume with the shape and atoms relaxed, at 0 K", "program": "dft", "known_error": "In our tests of r²SCAN on three strongly magnetic metals, the net moment's fall with pressure was within 12% of the measured one in two of them, but three times too small in YFe₂, and in 29 crystals whose d ln m/d ln V was 1 or more, another meta-GGA found no magnetic order in half, and typically differed by a factor of two in the rest."}, "notes": ["The values leave out spin–orbit coupling.", "The remaining notes are on the crystal's structure and ground state.", "r²SCAN can give a metal moments that are too large, or that the real one lacks, and can choose the wrong order."], "values": {"log_moment_slope_with_log_volume": 2.6, "hydrostatic_bulk_modulus_GPa": 191}, "structure": {"cell": {"a": 6.106}, "sites": [["Ti", "8c", 0.25, 0.25, 0.25], ["Fe", "4a", 0, 0, 0], ["Ir", "4b", 0.5, 0.5, 0.5]], "relaxed_in": "r²SCAN", "starting_structure": "a calculated one from the Open Quantum Materials Database"}, "ground_state": {"method": "r²SCAN", "program": "dft", "energy_above_hull_meV_per_atom": 0, "magnetic_order": "ferromagnetic"}, "notes_on_the_results": {"notes": ["With 2% less and more volume (steps of 0.02 in ln V), and the shape and atoms relaxed, in the same magnetic order, the pressure changes by +4.00 and −3.66 GPa, which is a bulk modulus of 191 GPa.", "The integral of the spin density's size, which is 0.87 μB per atom, changes by −5.17% when squeezed and by +5.22% when stretched, so d ln m/d ln V is 2.60. The net moment changes by −0.007 and +0.006 μB per formula unit."]}, "run_times": {"this_property": ["r²SCAN relaxation in a fixed cell, 3 runs (4 atoms, 16×16×16 k-mesh, spin-polarised, 1 step): 8 to 10 s each on 16 vCPUs (AMD EPYC), summing to 27 s."]}}